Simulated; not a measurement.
{"formula": "KTlOsF6", "space_group": "C2", "property": "refractive index and optical absorption", "method": {"name": "r²SCAN by independent particles, moved to HSE06's gap, without excitons, local fields, phonons or spin–orbit coupling", "program": "dft", "known_error": "We have no test on magnets, and in our tests on 54 other crystals with direct gaps over 1.2 eV, it missed the refractive index measured below the gap by 3% on average."}, "notes": ["Spin–orbit coupling, which is left out, may change the gap and this spectrum.", "The onsets share the error of HSE06's gap. In our one test on a magnet of a 4d or 5d metal HSE06's gap was about 2 eV wider than the measured one, and in 44 magnetic insulators of 3d metals it missed by 0.7 eV on average.", "Coordinates of k are in the reciprocal axes of the conventional cell.", "The remaining notes are on the crystal's structure and ground state.", "The magnetic orders were compared without spin–orbit coupling, which is strong on Os, and can change which is lowest.", "r²SCAN can choose the wrong magnetic order, or give one to a crystal that really has none."], "caution": "Some of these results are doubtful; see the notes after them.", "values": {"refractive_index_at_long_wavelengths": 1.57, "electronic_permittivity": 2.46, "refractive_index_at_589_nm": 1.61, "refractive_index_at_589_nm_by_polarisation": {"at 30° from a": 1.6, "at 28° from c": 1.6, "along b": 1.62}, "birefringence_at_long_wavelengths": 0.011, "birefringence_at_589_nm": 0.016, "abbe_number": null, "onset_of_direct_absorption_at_1_per_μm_eV": 2.32, "onset_above_band_gap_eV": 0.08, "onset_of_direct_absorption_at_10_per_μm_eV": 5.62, "direct_absorption_at_589_nm_per_μm": 0, "efficiency_of_an_ideal_solar_cell_0.5_μm_thick_by_direct_absorption_percent": 3.8}, "structure": {"cell": {"a": 6.391, "b": 10.738, "c": 5.186, "beta": 91.96}, "sites": [["K", "2a", 0, 0, 0], ["Tl", "2b", 0, 0.3402, 0.5], ["Os", "2a", 0, 0.6626, 0], ["F", "4c", 0.138, 0.5297, 0.2088], ["F", "4c", 0.1378, 0.795, 0.2083], ["F", "4c", 0.2353, 0.6614, 0.7818]], "relaxed_in": "r²SCAN", "starting_structure": "a calculated one from the Alexandria database"}, "ground_state": {"method": "r²SCAN", "program": "dft", "energy_above_hull_meV_per_atom": 63, "magnetic_order": "ferromagnetic", "kind_of_order_is_decided_in_this_method": false}, "notes_on_the_results": {"notes": ["Every transition is moved up by 1.56 eV, which makes the least direct gap 2.32 eV, as in HSE06. The band gap in HSE06 is 2.25 eV, and without phonons nothing is absorbed between the two.", "The transition across r²SCAN's least direct gap, at a point near k = (0.44, 0, −0.48), is forbidden or nearly so: its Kane energy 2|p|²/m is under 0.01 eV. No transition at that point up to 3.0 eV higher has a mean Kane energy of 1 eV.", "The polarisations' onsets lie close together: their spread, from where one reaches 1 per μm to where all do, is 0.02 eV.", "Up to 9 eV, the mean ε₂, smoothed by 0.1 eV, has peaks of 0.75 at 5.7 eV and 2.9 at 7.7 eV.", "The mean index doesn't rise from 656 nm to 486, where it is 1.59 and 1.54, so it has no Abbe number.", "Sunlight (AM1.5G) offers 9.8 mA/cm² above the band gap of 2.25 eV, of which a film 500 nm thick on a mirror, with no reflection at its front, absorbs 2.2 by direct transitions. With only the radiative loss of a perfect absorber with that gap, a film's efficiency would be 3.8%. That is as uncertain as the absorption near the edge.", "The shift exceeds the gap that it corrects, so the strength of the absorption near the edge is uncertain. Where that absorption is strong, the index is uncertain too, even at long wavelengths. In a magnet one shift for all transitions is crude, and those within an ion's own shell, which colour many such crystals, are missing. With Tl, spin–orbit coupling could lower the edge by anything from almost nothing to about 1.2 eV, and no value from this spectrum is corrected for that. If p, d or f levels of Tl and Os form a band edge, spin–orbit coupling mixes them, which can brighten a weak or forbidden transition, though not one that parity forbids.", "The remaining notes are on the crystal's structure and ground state.", "The crystal's relaxation began in space group P312 with 9 atoms in the primitive cell, and didn't keep that symmetry.", "The magnetic order is undecided, since the lowest states are too close to rank with confidence.", "Without a U, the gap in r²SCAN of a compound with moments on an open d shell can be several times too narrow."]}, "run_times": {"this_property": ["HSE06 single point with band energies (9 atoms, 48 k-points, bands at 5 k-points, spin-polarised): 44 s on 16 vCPUs (Intel Xeon).", "r²SCAN single point with independent-particle optics (9 atoms, 252 k-points, 81 bands, k·p interpolation between the k-points, spin-polarised): 48 s on 16 vCPUs (Intel Xeon).", "r²SCAN single point with independent-particle optics (9 atoms, 252 k-points, 1 k-point for the optics, 19 empty bands, spin-polarised): 40 s on 16 vCPUs (Intel Xeon).", "Together these used 35 vCPU-minutes."]}}